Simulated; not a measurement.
{"formula": "BaZrSiO5", "space_group": "C2/c", "property": "electric field gradients and quadrupole couplings", "method": {"name": "r²SCAN", "program": "dft", "known_error": "In our tests on 74 crystals, 83 quadrupole couplings of various elements lay typically 10% from the measured ones, and within 25% four times in five, though small ones can be far off."}, "notes": ["The gradients are for atoms at rest. Vzz is the tensor's principal value of largest size. A coupling is the size of eQVzz/h, for the isotope's tabulated quadrupole moment Q (Stone, IAEA, INDC(NDS)-0833, 2021). A site's number counts its element's sites in the structure's order.", "The remaining notes are on the crystal's structure and ground state.", "The gap in r²SCAN is typically 20 to 30% too narrow, by our tests."], "caution": "Some of these results are doubtful; see the notes after them.", "values": {"sites": {"Ba": {"Vzz_1e21_V_per_m2": 18.3, "asymmetry": 0.96, "isotope": "137Ba", "quadrupole_coupling_size_MHz": 105, "highest_NQR_line_MHz": 59.7}, "Zr": {"Vzz_1e21_V_per_m2": -20.1, "asymmetry": 0.56, "isotope": "91Zr", "quadrupole_coupling_size_MHz": 85.6, "highest_NQR_line_MHz": 24.3}, "Si": {"Vzz_1e21_V_per_m2": -0.65, "asymmetry": 0.2}, "O1": {"Vzz_1e21_V_per_m2": -1.8, "asymmetry": 0.78, "Vzz_axis": "at 23° to its shortest bond (to Zr)", "isotope": "17O", "quadrupole_coupling_size_MHz": 1.11, "highest_NQR_line_MHz": 0.305}, "O2": {"Vzz_1e21_V_per_m2": 5.77, "asymmetry": 0.07, "Vzz_axis": "towards a neighbouring Si", "isotope": "17O", "quadrupole_coupling_size_MHz": 3.57, "highest_NQR_line_MHz": 1.07}, "O3": {"Vzz_1e21_V_per_m2": 5.96, "asymmetry": 0.05, "Vzz_axis": "towards a neighbouring Si", "isotope": "17O", "quadrupole_coupling_size_MHz": 3.69, "highest_NQR_line_MHz": 1.11}}}, "structure": {"cell": {"a": 7.049, "b": 9.432, "c": 7.565, "beta": 113.78}, "sites": [["Ba", "4e", 0, 0.335, 0.25], ["Zr", "4a", 0, 0, 0], ["Si", "4e", 0, 0.6879, 0.25], ["O", "4e", 0, 0.0684, 0.25], ["O", "8f", 0.0854, 0.2103, 0.6199], ["O", "8f", 0.1847, 0.4172, 0.8939]], "relaxed_in": "r²SCAN", "starting_structure": "a calculated one from the Alexandria database"}, "ground_state": {"method": "r²SCAN", "program": "dft", "energy_above_hull_meV_per_atom": 45, "magnetic_order": "none"}, "notes_on_the_results": {"notes": ["By Löwdin's projections, O1's p orbital along the axis of Vzz holds 1.65 electrons, and the two across it 1.66 each on average; O2's p orbital along the axis of Vzz holds 1.61 electrons, and the two across it 1.75 each on average; O3's p orbital along the axis of Vzz holds 1.61 electrons, and the two across it 1.75 each on average. These counts move charge from anions to cations, so they compare only between sites with like neighbours, and to about 0.03 electron. In our tests an imbalance of under 0.2 electron followed the gradient poorly.", "Where the asymmetry is near 1, Vzz's sign and axis say little."]}, "run_times": {"this_property": ["r²SCAN single point with electric field gradients (16 atoms, 180 k-points): 12 s on 16 vCPUs (AMD EPYC).", "r²SCAN single point (16 atoms, 180 k-points): 8 s on 16 vCPUs (AMD EPYC).", "Together these used 5.3 vCPU-minutes."]}}